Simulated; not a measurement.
{"formula": "K2CeCu2Se4", "space_group": "C2/m", "property": "spin–orbit splittings at the band edges", "method": {"name": "r²SCAN with spin–orbit coupling", "program": "dft", "known_error": "In our tests on 11 semiconductors with no atom heavier than tellurium, r²SCAN's split-off energies were typically 5% under the measured ones (in Carrier and Wei, arXiv:cond-mat/0403409), while its gaps are usually too narrow, and its spin splittings have had only one test against measurement (Sakano et al., arXiv:1205.3005)."}, "notes": ["The bands, and so the gap, were made self-consistent with spin–orbit coupling, with no atom moved.", "The crystal has an inversion, which with time reversal keeps every level twofold, so no band's spins are split.", "Coordinates of k are in the reciprocal axes of the conventional cell.", "The remaining notes are on the crystal's structure and ground state.", "r²SCAN leaves the 4f electron of trivalent Ce at the Fermi level, which can make an insulator a metal. A partly filled 4f shell has several states in r²SCAN, and a calculation can end in one that is up to 0.1 eV per atom above the lowest.", "r²SCAN+rVV10 puts Cu's and Ag's filled d levels too high, so such a compound's gap is typically 0.6 to 1.1 eV too narrow, and can close."], "caution": "Some of these results are doubtful; see the notes after them.", "structure": {"cell": {"a": 14.856, "b": 4.088, "c": 7.779, "beta": 109.84}, "sites": [["K", "4i", 0.1358, 0, 0.5625], ["Ce", "2a", 0, 0, 0], ["Cu", "4i", 0.3192, 0, 0.0117], ["Se", "4i", 0.2025, 0, 0.18], ["Se", "4i", 0.4786, 0, 0.2418]], "relaxed_in": "r²SCAN+rVV10", "starting_structure": "a calculated one, made by putting other elements into a structure from the Materials Project or the Crystallography Open Database and relaxing it with the learned potential PET-OMat"}, "values": {"r²SCAN_gap_without_the_coupling_eV": 0.24, "r²SCAN_gap_with_the_coupling_eV": 0.14, "valence_top_at": "Γ", "conduction_bottom_at": "near k = (0.06, 0.5, −0.03)", "valence_spin_splitting_meV": 0, "valence_spin_splitting_coefficient_α_eV_Å": 0, "conduction_spin_splitting_meV": 0, "conduction_spin_splitting_coefficient_α_eV_Å": 0}, "ground_state": {"method": "r²SCAN+rVV10", "program": "dft", "energy_above_hull_meV_per_atom": 0, "magnetic_order": "none"}, "notes_on_the_results": {"notes": ["In so narrow a gap the coupling may have inverted the bands, which this calculation doesn't check.", "Without the coupling, neither edge is a threefold level that lies clear of the other bands, so no split-off energy is given.", "The remaining notes are on the crystal's structure and ground state.", "Its Ce comes out tetravalent, with no moment, which is doubtful in a compound without N, O, F or Cl: in our tests Ce was trivalent in all 30 such compounds that had a gap and a measured structure, though most of their formulas ask for that. So the real crystal, if it exists, may have moments on Ce, and then a narrower gap or none, whatever the method's usual error."]}, "run_times": {"this_property": ["r²SCAN single point, 2 runs (9 atoms): 18 s (48 k-points) and 35 s (200 k-points) on 4 vCPUs (Intel Xeon).", "r²SCAN single point with band energies (9 atoms, 108 k-points, bands at 179 k-points): 8 s on 16 vCPUs (AMD EPYC).", "r²SCAN single point with band energies (9 atoms, 108 k-points, bands at 28 k-points): 12 s on 4 vCPUs (AMD EPYC).", "r²SCAN+SOC single point with band energies (9 atoms, 80 k-points, with a search for the band edges over many further k-points): 28 s on 16 vCPUs (Intel Xeon).", "Together these used 14 vCPU-minutes."]}}